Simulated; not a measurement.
{"material": "amorphous In₇₂Zn₁₇Al₁₁ oxide", "nominal_atomic_percent": {"Al": 4.55, "In": 29.81, "O": 58.59, "Zn": 7.04}, "how_its_cells_were_made": "The learned potential PET-MAD-S 1.6 cooled 6 melts of about 99 atoms (starting temperature 3000 to 3300 K) at 67 to 220 K/ps, with its pressure corrected to DFT's, to 45% of their starting temperature, and then to 300 K in a few ps. VASP, in r²SCAN+rVV10 without spin, then relaxed each glass's atoms and volume at 0 K. Springs kept the hot anions from pairing. So fast a quench leaves more disorder than a real glass has, and the composition may really crystallise or unmix.", "cell": "Number 4 of 6. One cell's values scatter about the glass's.", "atoms_in_the_cell": {"Al": 5, "In": 29, "O": 58, "Zn": 7}, "structure": {"method": "A learned potential's quench, last relaxed in r²SCAN+rVV10 by our DFT code.", "cubic_cell_side_angstrom": 10.872, "positions_angstrom": {"Al": [[2.25, 5.85, 9.18], [9.25, 8.98, 0.96], [6.94, 10.85, 6.29], [9.42, 9.58, 7.53], [0.93, 3.4, 10.2]], "In": [[7.76, 2.87, 4.16], [10.15, 1.95, 7.29], [6.49, 8.58, 2.22], [5.85, 1.56, 1.35], [7.64, 3.58, 9.72], [1.45, 8.96, 3.42], [1.71, 6.13, 5.88], [7.78, 10.71, 9.73], [4.95, 5.53, 7.76], [4.22, 2.93, 9.84], [9.2, 4.89, 6.76], [4.25, 3.73, 4.32], [9.24, 1.46, 1.64], [9.34, 10.01, 4.16], [4.29, 10.68, 8.66], [2.33, 1.9, 1.87], [6.73, 5.27, 1.65], [7.56, 7.39, 9.66], [5.64, 2.42, 6.95], [1.08, 7.25, 0.69], [10.39, 6.76, 8.83], [6.56, 6.09, 4.88], [3.48, 10.02, 0.72], [1.93, 8.78, 7.97], [9.78, 6.75, 3.49], [2.41, 2.78, 7.05], [4.45, 0.38, 4.07], [0.49, 0.45, 10.03], [4.5, 8.4, 5.71]], "O": [[5.58, 4.39, 6.03], [3.04, 6.11, 10.79], [0.25, 5.71, 1.79], [8.2, 4.92, 0.24], [5.9, 3.59, 8.66], [2.14, 10.37, 9.29], [4.24, 2.1, 2.73], [7.56, 1.66, 10.76], [5.46, 7.65, 3.93], [7.9, 6.78, 2.58], [9.78, 0.23, 8.43], [4.15, 1.95, 5.46], [7.08, 1.64, 5.7], [5.38, 6.89, 1.4], [2.7, 7.63, 4.68], [10.78, 8.51, 1.9], [1.68, 0.22, 0.96], [0.37, 5.48, 4.38], [9.22, 3.46, 2.7], [5.08, 10.28, 2.19], [3.47, 5.14, 2.89], [8.87, 3.27, 8.14], [0.95, 2.31, 8.82], [10.63, 8.44, 4.56], [1.44, 2.94, 3.38], [3.5, 9.66, 6.97], [10.78, 8.53, 7.51], [5.44, 3.72, 0.66], [0.27, 5.53, 7.24], [10.6, 2.64, 0.39], [5.84, 6.29, 9.5], [2.69, 8.27, 1.81], [8.56, 5.93, 5.12], [2.88, 6.77, 7.65], [4.51, 9.12, 10.05], [8.35, 9.48, 2.51], [7.41, 9.02, 0.23], [1.38, 7.5, 9.55], [9.44, 3.11, 5.54], [9.64, 10.65, 0.28], [8.51, 6.03, 8.37], [3.9, 1.78, 8.1], [6.35, 0.33, 7.96], [10.29, 0.78, 3.41], [3.21, 4.39, 8.6], [8.04, 9.05, 8.45], [6.31, 4.34, 3.53], [4.5, 0.99, 10.7], [0.71, 5.08, 9.85], [8.6, 10.22, 6.08], [0.97, 1.53, 6.22], [5.74, 10.1, 5.25], [2.48, 3.26, 0.27], [2.41, 10.78, 3.76], [5.77, 7.06, 6.6], [9.58, 7.65, 10.6], [2.72, 4.32, 5.68], [7.38, 1.39, 2.72]], "Zn": [[4.57, 7.29, 10.52], [3.9, 7.08, 2.87], [9.85, 4.46, 1.11], [10.61, 3.58, 4.11], [1.59, 4.93, 2.96], [3.8, 4.76, 1.02], [1.07, 1.17, 4.39]]}}, "density": {"method": "The volume that VASP's r²SCAN+rVV10 gave after the learned potential's quench.", "known_error": "It was 4% from the measured density (root mean square) in 45 oxide glasses and dense films.", "g_per_cm3": 6.27}, "thermal_conductivity": {"method": "Calculated by the harmonic theory of Allen and Feldman, in r²SCAN+rVV10 without spin, by our plane-wave PAW DFT code. That relaxed the cell's atoms again at its volume, to 0.003 eV/Å, and found its force constants by perturbation theory, at 500 eV and Γ. They were interpolated to 4×4×4 wavevectors, with the long-ranged forces of the Born charges. A mode's diffusivity sums its couplings to the others by the heat flux, and we gave that sum's delta function a Gaussian's standard deviation of 1 meV, which is four spacings of the lower half of the modes. The modes have Bose–Einstein statistics, and the structure is frozen at every temperature. Anharmonicity, the long free paths of sound waves, any electrons' heat and a film's interfaces are left out.", "known_error": "It usually reads low, and it failed its check on films. For about 55 bulk oxide glasses at room temperature, it gave a median 0.8 of the measured value, and 0.65 to 1.1 for eight in ten. About a quarter of those were measured as diffusivities, which we multiplied by our own heat capacities. For 19 oxide and nitride films the median was 0.8 too, but that range was 0.5 to 1.6, and it predicted the changes between one laboratory's films no better than assuming none. In–Zn and In–Ga–Zn oxides read 0.45 to 0.75, and no oxide of Hf or Zr could be checked. Other temperatures are nearly unchecked, and the cold values can be much lower still, as Si₃N₄'s was at 100 K.", "at_300_k_w_per_m_k": 0.739, "along_x_y_and_z_at_300_k_w_per_m_k": [0.734, 0.692, 0.791], "by_temperature_w_per_m_k": {"100 K": 0.428, "150 K": 0.553, "200 K": 0.639, "250 K": 0.698, "300 K": 0.739, "400 K": 0.788, "500 K": 0.814, "600 K": 0.83}}, "dielectric_response": {"method": "Perturbation theory in r²SCAN+rVV10 by our DFT code, on a shifted 2×2×2 mesh, with the ions' part from the harmonic modes at Γ. One soft mode can dominate that part in a cell.", "known_error": "These weren't themselves checked against measurements. In 356 oxide cells both constants were a median 2% above those of a method in VASP, whose static constant erred by about 25% against measured oxides. That one was 1.6 to 1.8 times too high for five of nine films with much La or Zr, and only 0.4 to 0.6 of the four highest measured constants, those of Nb₂O₅, SrTa₂O₆, LaLuO₃ and a bismuth borate.", "electronic_dielectric_constant": 4.26, "static_dielectric_constant": 15.9, "mean_born_charges_e": {"Al": 2.81, "In": 3.22, "O": -2.1, "Zn": 2.09}}, "notes_on_the_results": {"remarks": ["3 of the 6 melts showed Bragg peaks at first, and ended amorphous only when cooled again, faster."]}, "run_times": ["r²SCAN+rVV10 relaxation, perturbation theory with a field and Allen–Feldman sums in our DFT code (99 atoms): 566 s on 16 vCPUs (AMD EPYC)."]}